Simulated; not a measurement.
{"material": "amorphous Ge₁₀Se₅₇S₃₃", "nominal_atomic_percent": {"Ge": 10.0, "S": 33.0, "Se": 57.0}, "how_its_cells_were_made": "A learned potential (a NEP) cooled 6 melts of about 100 atoms (starting temperature 1200 K) at 0.7 K/ps, under 0.3 GPa, and another, PET-MAD, annealed them. VASP, in r²SCAN+rVV10 without spin, then relaxed each glass's atoms and volume at 0 K. The melts were cooled under a load, which was chosen to bring six trial glasses near their measured densities. So fast a quench leaves more disorder than a real glass has, and the composition may really crystallise or unmix.", "cell": "Number 6 of 6. One cell's values scatter about the glass's.", "atoms_in_the_cell": {"Ge": 10, "S": 33, "Se": 57}, "structure": {"method": "A learned potential's quench, last relaxed in r²SCAN+rVV10 by our DFT code.", "cubic_cell_side_angstrom": 14.224, "positions_angstrom": {"Ge": [[2.38, 11.25, 1.52], [0.25, 4.39, 13.5], [2.76, 13.03, 9.58], [5.18, 6.62, 2.52], [0.14, 9.91, 3.8], [0.1, 13.35, 11.63], [7.15, 8.28, 0.98], [10.38, 3.9, 5.3], [9.56, 8.97, 12.97], [3.3, 4.63, 12.09]], "S": [[5.45, 12.91, 4.65], [6.47, 8.35, 3.12], [12.75, 4.11, 12.07], [2.28, 10.52, 3.65], [2.4, 9.88, 7.13], [8.61, 10.95, 13.29], [1.97, 3.06, 12.97], [2.22, 8.2, 8.27], [2.93, 6.36, 13.47], [6.48, 1.02, 13.71], [11.87, 10.78, 11.13], [9.32, 7.82, 0.67], [2.35, 1.07, 6.8], [11.2, 8.52, 8.78], [12.66, 5.42, 8.8], [2.97, 5.4, 10.01], [8.1, 10.19, 5.37], [6.74, 1.49, 3.49], [11.66, 5.68, 12.74], [13.25, 11.64, 4.79], [2.14, 5.12, 3.36], [0.32, 13.17, 4.96], [6.37, 4.51, 7.13], [3.64, 10.71, 12.8], [7.0, 9.01, 10.27], [4.73, 12.2, 10.26], [0.91, 6.52, 13.08], [9.23, 4.59, 9.3], [1.06, 11.76, 10.37], [8.23, 8.59, 6.58], [5.87, 6.54, 0.38], [13.34, 7.26, 1.78], [12.63, 3.68, 5.15]], "Se": [[14.14, 7.86, 5.05], [8.66, 1.4, 10.86], [6.59, 10.2, 13.86], [11.69, 2.93, 0.72], [2.74, 13.13, 7.19], [1.75, 3.86, 8.93], [7.22, 5.56, 8.83], [3.39, 9.33, 11.1], [11.27, 13.78, 1.22], [10.35, 6.01, 6.38], [5.59, 11.96, 2.63], [0.27, 1.1, 10.34], [12.03, 12.81, 12.02], [5.55, 3.93, 11.87], [11.39, 1.93, 7.88], [5.22, 7.9, 11.18], [13.22, 9.49, 1.73], [5.52, 4.49, 3.51], [0.31, 11.82, 0.48], [5.13, 2.9, 8.14], [11.92, 9.29, 12.78], [10.11, 10.72, 4.52], [6.71, 0.13, 8.2], [9.21, 3.73, 11.28], [12.94, 1.71, 6.14], [8.56, 2.16, 2.49], [0.98, 13.94, 13.79], [3.58, 3.83, 2.33], [11.87, 0.56, 3.32], [0.28, 5.09, 7.63], [4.59, 10.03, 6.74], [5.81, 14.13, 10.42], [9.37, 11.74, 9.22], [9.04, 4.31, 3.38], [11.47, 12.09, 8.24], [4.15, 2.05, 6.1], [12.37, 6.97, 3.73], [2.97, 6.81, 6.67], [13.76, 3.83, 1.5], [3.32, 9.4, 0.38], [9.51, 10.79, 2.27], [7.31, 14.03, 4.91], [8.34, 6.73, 5.31], [10.48, 4.83, 0.39], [7.54, 12.2, 7.8], [2.89, 7.19, 2.9], [6.22, 3.18, 14.02], [12.76, 7.36, 9.86], [14.17, 0.39, 3.25], [3.9, 13.08, 1.41], [2.65, 0.98, 10.53], [8.6, 7.77, 11.09], [12.05, 9.93, 7.32], [9.49, 2.05, 6.5], [8.6, 0.75, 13.09], [5.12, 7.64, 6.68], [9.16, 13.09, 1.87]]}}, "density": {"method": "The volume that VASP's r²SCAN+rVV10 gave after the learned potential's quench.", "known_error": "It was about 4% under the measured density in 32 chalcogenide glasses and films.", "g_per_cm3": 3.63}, "thermal_conductivity": {"method": "Calculated by the harmonic theory of Allen and Feldman, in r²SCAN+rVV10 without spin, by our plane-wave PAW DFT code. That relaxed the cell's atoms again at its volume, to 0.003 eV/Å, and found its force constants by perturbation theory, at 300 eV and Γ. They were interpolated to 4×4×4 wavevectors, with the long-ranged forces of the Born charges. A mode's diffusivity sums its couplings to the others by the heat flux, and we gave that sum's delta function a Gaussian's standard deviation of 0.44 meV, which is four spacings of the lower half of the modes. The modes have Bose–Einstein statistics, and the structure is frozen at every temperature. Anharmonicity, the long free paths of sound waves, any electrons' heat and a film's interfaces are left out.", "known_error": "It usually reads low, and it failed its check on changes. For about 35 chalcogenide glasses and films at room temperature, it gave a median of about 0.75 of the measured value, and 0.6 to 1.15 for eight in ten. Most bulk selenides read about 0.7, as did Ge₂Sb₂Te₅, the best-measured film, while one laboratory's films and two Te-rich glasses mostly read high. It followed the changes among bulk Ge–Ga–Se glasses, but among like tellurides it did worse than assuming none. Other temperatures are unchecked, and many such glasses soften or crystallise below 600 K.", "at_300_k_w_per_m_k": 0.127, "along_x_y_and_z_at_300_k_w_per_m_k": [0.13, 0.133, 0.117], "by_temperature_w_per_m_k": {"100 K": 0.118, "150 K": 0.123, "200 K": 0.125, "250 K": 0.126, "300 K": 0.127, "400 K": 0.127, "500 K": 0.128, "600 K": 0.128}}, "dielectric_response": {"method": "Perturbation theory in r²SCAN+rVV10 by our DFT code, on one shifted k-point, with the ions' part from the harmonic modes at Γ. One soft mode can dominate that part in a cell.", "known_error": "These weren't checked against measurements, and defect levels in a quenched cell's gap can inflate them. In 99 chalcogenide cells the electronic constant was a median 6% above that of a method in VASP, and the static one 9%.", "electronic_dielectric_constant": 6.21, "static_dielectric_constant": 7.5, "mean_born_charges_e": {"Ge": 2.36, "S": -0.51, "Se": -0.12}}, "run_times": ["r²SCAN+rVV10 relaxation, perturbation theory with a field and Allen–Feldman sums in our DFT code (100 atoms): 959 s on 16 vCPUs (AMD EPYC)."]}